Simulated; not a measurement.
{"formula": "KMoO2(AsO4)", "space_group": "Pnma", "property": "lattice thermal conductivity", "of": {"temperature_K": 300}, "method": {"name": "the phonons' Boltzmann equation with three-phonon, four-phonon and isotope scattering, and wave-like tunnelling between branches, on forces from r²SCAN", "program": "The DFT code, phono3py 4.13 and FourPhonon 1.3, with our own scripts for the force constants", "known_error": "In our test of r²SCAN near 300 K on 44 crystals that are bonded in three dimensions, it lay typically 13% above single crystals' measured values and 50% above polycrystals', and one in ten was off by a factor of 2."}, "notes": ["The conductivity is a mean over directions, for the perfect lattice as it is at 0 K, whether or not that survives to this temperature.", "The force constants were fitted to the forces in 40 randomly displaced supercells, with Born charges found by perturbation theory with r²SCAN.", "The strongest bonds set the cubic forces' share, which says little of a loosely held atom.", "The carriers' medians are weighted by the heat that each mode carries, and that of the free path needn't be the product of the other two. These medians follow whichever modes still carry the heat, so more scattering can raise them.", "The carriers' speed along a direction is only its part that way, and the figures that name no direction are of the mean.", "Branches are counted from the lowest at each wavevector.", "The phonons' mesh has 147 wavevectors, and a listed mode's share of the heat is that of all its equivalent wavevectors together. The modes nearest Γ also stand for the longer waves that the mesh misses, so their shares, and those of the lowest frequencies, depend on the mesh. The four-phonon rates are sampled at random, so the lifetime and share of a mode that is scattered mostly that way can be far off.", "Tunnelling between branches is in the conductivity, and is left out of the shares of the heat and of the medians.", "An element's sites are numbered in the order in which the structure lists them.", "Wavevectors q are in the reciprocal axes of the conventional cell.", "The remaining notes are on the crystal's structure and ground state.", "In a wide-gap oxide of Ti, V, Nb, Ta, Mo or W, the gap in r²SCAN is typically 0 to 15% below the measured edge of absorption, by our tests."], "structure": {"cell": {"a": 10.782, "b": 6.646, "c": 6.959}, "sites": [["K", "4a", 0, 0, 0], ["Mo", "4c", 0.1602, 0.25, 0.4542], ["As", "4c", 0.3459, 0.25, 0.0418], ["O", "4c", 0.0901, 0.25, 0.6749], ["O", "4c", 0.2062, 0.25, 0.1499], ["O", "4c", 0.3126, 0.25, 0.5161], ["O", "4c", 0.4715, 0.25, 0.1847], ["O", "8d", 0.1488, 0.5432, 0.3972]], "relaxed_in": "r²SCAN", "starting_structure": "a measured one from the Crystallography Open Database"}, "values": {"conductivity_W_per_m_K": 1.7, "conductivity_by_axis_W_per_m_K": {"a": 1.5, "b": 2.5, "c": 1.0}, "isotopically_pure_conductivity_W_per_m_K": 1.7, "conductivity_in_100_nm_grains_W_per_m_K": 1.5, "conductivity_by_axis_within_one_100_nm_grain_W_per_m_K": {"a": 1.3, "b": 2.4, "c": 0.89}, "frequency_below_which_heat_is_carried_in_100_nm_grains_cm-1": {"50%": 78, "90%": 324}, "percent_of_heat_by_the_lowest_three_branches_in_100_nm_grains": 29, "lattice_thermal_diffusivity_mm2_per_s": 0.75, "isochoric_heat_capacity_MJ_per_m3_K": 2.21, "heat_carriers": {"median_free_path_nm": 4.0, "median_speed_km_per_s": 2.2, "median_lifetime_ps": 1.9, "percent_of_heat_capacity_that_carries_half_the_heat": 2.2}, "heat_carriers_along_the_best_direction": {"median_speed_km_per_s": 1.7, "median_lifetime_ps": 1.4, "percent_of_heat_capacity_that_carries_half_the_heat": 3.3}, "heat_carriers_along_the_worst_direction": {"median_speed_km_per_s": 1.8, "median_lifetime_ps": 3.1, "percent_of_heat_capacity_that_carries_half_the_heat": 0.36}, "frequency_below_which_heat_is_carried_cm-1": {"50%": 77, "90%": 313}, "percent_of_heat_by_frequency_cm-1": {"0 to 50": 28, "50 to 100": 36, "100 to 150": 11, "150 to 200": 6, "200 to 250": 3, "250 to 300": 4, "300 to 350": 4, "350 to 400": 4, "over 400": 3}, "percent_of_heat_by_branch": {"1": 14, "2": 15, "3": 4, "4": 1, "5": 4, "6": 3, "7 to 108": 59}, "modes_that_carry_the_most_heat": [{"branch": 9, "at": "q = (1/3, 1/7, 1/7)", "equivalent_wavevectors": 8, "frequency_cm-1": 78, "speed_km_per_s": 4.4, "lifetime_ps": 3.0, "percent_of_heat": 3.3}, {"branch": 8, "at": "q = (1/3, 0, 1/7)", "equivalent_wavevectors": 4, "frequency_cm-1": 62, "speed_km_per_s": 3.6, "lifetime_ps": 6.2, "percent_of_heat": 2.9}, {"branch": 1, "at": "q = (1/3, 0, 0)", "equivalent_wavevectors": 2, "frequency_cm-1": 25, "speed_km_per_s": 2.4, "lifetime_ps": 18, "percent_of_heat": 2.5}, {"branch": 2, "at": "q = (0, 0, 1/7)", "equivalent_wavevectors": 2, "frequency_cm-1": 18, "speed_km_per_s": 2.6, "lifetime_ps": 27, "percent_of_heat": 2.5}, {"branch": 2, "at": "q = (0, 1/7, 0)", "equivalent_wavevectors": 2, "frequency_cm-1": 24, "speed_km_per_s": 3.3, "lifetime_ps": 15, "percent_of_heat": 2.5}, {"branch": 1, "at": "q = (1/3, 0, 1/7)", "equivalent_wavevectors": 4, "frequency_cm-1": 34, "speed_km_per_s": 2.7, "lifetime_ps": 8.6, "percent_of_heat": 2.3}, {"branch": 2, "at": "q = (0, 1/7, 1/7)", "equivalent_wavevectors": 4, "frequency_cm-1": 30, "speed_km_per_s": 3.0, "lifetime_ps": 9.5, "percent_of_heat": 2.2}, {"branch": 9, "at": "q = (1/3, 1/7, 0)", "equivalent_wavevectors": 4, "frequency_cm-1": 77, "speed_km_per_s": 4.5, "lifetime_ps": 2.9, "percent_of_heat": 2.0}], "heat_capacity_weighted_anharmonic_linewidth_percent_of_frequency": 3.7, "cubic_forces_at_classical_thermal_displacements_percent_of_harmonic": 15, "four_phonon_percent_of_heat_carrying_phonons_scattering": 23, "tunnelling_percent_of_conductivity": 30}, "ground_state": {"method": "r²SCAN", "program": "dft", "energy_above_hull_meV_per_atom": 0, "magnetic_order": "none"}, "notes_on_the_results": {"notes": ["The conductivity would be 29% higher without four-phonon scattering, and unchanged in the relaxation-time approximation.", "Our own correction for the longest sound waves, which phono3py's mesh samples poorly, gives 8% of the conductivity.", "The grains' walls are taken to scatter every phonon. The conductivity in grains includes 0.50 W/(m K) of tunnelling, which was calculated again with the walls' scattering added to the modes' widths. The values by axis within one grain include tunnelling.", "Tunnelling isn't calculated again for the mean values without four-phonon scattering and with one isotope of each element, but is held at 0.49 W/(m K).", "By the fitted force constants, the lowest optical mode at Γ is 44 cm⁻¹, with 34% of its kinetic energy on K, 31% on Mo and 25% on O (11% on O3); and the lowest mode of the waves that double the cell, at q = (1/2, 0, 0), is 38 cm⁻¹, moving the atoms mostly along c, with 32% of its kinetic energy on O (11% on O5), 29% on Mo, 23% on As and 15% on K. Under 40 cm⁻¹ the fit can be off by tens of cm⁻¹, and can hide a weak instability. A mode can be low because its atoms are heavy, so these shares needn't show which atom is held most loosely.", "A separate calculation of its harmonic spectrum, by frozen waves, found no imaginary mode at its own wavevectors."]}, "run_times": {"this_property": ["Drawing of randomly displaced supercells: 3 s on 4 vCPUs (AMD EPYC).", "r²SCAN single point, 44 runs: from 6 s (108 atoms, 2 k-points) to 67 s (180 atoms, 4 k-points) on 16 vCPUs, summing to 15 min.", "r²SCAN DFPT permittivity and Born charges with their ground state (36 atoms, 24 k-points, further k-points of its own for the field's response): 41 s on 16 vCPUs (Intel Xeon).", "phono3py and FourPhonon, phonon Boltzmann transport with three-phonon scattering and randomly sampled four-phonon processes, after a fit of force constants to given forces (36 atoms, 147 three-phonon q-points): 8.7 min on 16 vCPUs (AMD EPYC).", "Together these used 6.5 vCPU-hours."]}}